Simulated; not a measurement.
{"formula": "Sr2Pd3Ga4Sn", "space_group": "P-4m2", "property": "electric field gradients and quadrupole couplings", "method": {"name": "r²SCAN", "program": "our DFT code", "known_error": "In our tests on 74 crystals, 83 quadrupole couplings of various elements lay typically 10% from the measured ones, and within 25% four times in five, though small ones can be far off."}, "notes": ["The gradients are for atoms at rest. Vzz is the tensor's principal value of largest size. A coupling is the size of eQVzz/h, for the isotope's tabulated quadrupole moment Q (Stone, IAEA, INDC(NDS)-0833, 2021). A site's number counts its element's sites in the structure's order.", "Spin–orbit coupling is left out, which can move the gradients at and beside Sn. In our tests it moved some heavy elements' by next to nothing, and Bi's in Bi₂Se₃ by over half."], "caution": "Some of these results are doubtful; see the notes after them.", "structure": {"cell": {"a": 4.371, "c": 10.913}, "sites": [["Sr", "2g", 0, 0.5, 0.2582], ["Pd", "1a", 0, 0, 0], ["Pd", "2g", 0, 0.5, 0.6203], ["Ga", "1c", 0.5, 0.5, 0.5], ["Ga", "1d", 0, 0, 0.5], ["Ga", "2g", 0, 0.5, 0.8517], ["Sn", "1b", 0.5, 0.5, 0]], "relaxed_in": "r²SCAN", "starting_structure": "a calculated one from the Alexandria database"}, "values": {"sites": {"Sr": {"Vzz_1e21_V_per_m2": 2.57, "asymmetry": 0.62, "isotope": "87Sr", "quadrupole_coupling_size_MHz": 18.9, "highest_NQR_line_MHz": 3.06}, "Pd1": {"Vzz_1e21_V_per_m2": null}, "Pd2": {"Vzz_1e21_V_per_m2": -3.73, "asymmetry": 0.18, "isotope": "105Pd", "quadrupole_coupling_size_MHz": 59.5, "highest_NQR_line_MHz": 17.7}, "Ga1": {"Vzz_1e21_V_per_m2": -1.24, "asymmetry": 0.0, "Vzz_axis": "along c", "isotope": "69Ga", "quadrupole_coupling_size_MHz": 5.12, "highest_NQR_line_MHz": 2.56}, "Ga2": {"Vzz_1e21_V_per_m2": -1.21, "asymmetry": 0.0, "Vzz_axis": "along c", "isotope": "69Ga", "quadrupole_coupling_size_MHz": 4.99, "highest_NQR_line_MHz": 2.49}, "Ga3": {"Vzz_1e21_V_per_m2": -2.94, "asymmetry": 0.26, "Vzz_axis": "along c (towards a neighbouring Pd)", "isotope": "69Ga", "quadrupole_coupling_size_MHz": 12.2, "highest_NQR_line_MHz": 6.15}, "Sn": {"Vzz_1e21_V_per_m2": -10.5, "asymmetry": 0.0}}}, "ground_state": {"method": "r²SCAN", "program": "our DFT code", "energy_above_hull_meV_per_atom": 45, "magnetic_order": "none"}, "notes_on_the_results": {"notes": ["In 10²¹ V/m², Vzz comes out as +0.18 (asymmetry 0.00) at Pd1. That isn't given as a value, since it changes much with the k-points.", "By Löwdin's projections, Ga1's p orbital along the axis of Vzz holds 0.75 electrons, and the two across it 0.68 each on average; Ga2's p orbital along the axis of Vzz holds 0.74 electrons, and the two across it 0.68 each on average; Ga3's p orbital along the axis of Vzz holds 0.75 electrons, and the two across it 0.74 each on average. These counts move charge from anions to cations, so they compare only between sites with like neighbours, and to about 0.03 electron. In our tests an imbalance of under 0.2 electron followed the gradient poorly.", "The gradient at Pd2 is what is left of large parts that cancel. In our repeats of gradients over 0.3 × 10²¹ V/m² that passed our other checks, our DFT code's and VASP's sizes differed by over a quarter at 3 of 36 sites of Pd and 12 of 55 of Pt.", "At Sr, Pd2 and Sn, a coarser mesh of k-points may change the gradient by up to a quarter, or by 0.04 × 10²¹ V/m² where it is small."]}, "run_times": {"this_property": ["Our DFT code, r²SCAN single point with electric field gradients, 2 runs (10 atoms): 16 s (968 k-points) and 23 s (1,960 k-points) on 16 vCPUs (AMD EPYC).", "Our DFT code, r²SCAN single point (10 atoms, 432 k-points): 40 s on 4 vCPUs (AMD EPYC).", "Together these used 13 vCPU-minutes."]}}